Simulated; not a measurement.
{"defect": "a dangling bond on Ga, backed by three N", "passivant": "F", "place": "0.6 Å into the GaN from interface 1, the Ga face, (0001), of GaN under Si₃N₄", "stack": "Si₃N₄ on the polar faces of GaN", "series": ["one dangling bond's passivants (at H159, a dangling bond on Ga, backed by three N) in a stack of Si₃N₄ on the polar faces of GaN, by the passivant", "F on the dangling bonds in a stack of Si₃N₄ on the polar faces of GaN", "F, at the dangling bond that H159 leaves in a stack of Si₃N₄ on the polar faces of Al₀.₂₅Ga₀.₇₅N, and in stacks of the same bonding, by the channel's share of Al"], "model": "The clean cell has 292 atoms and is 11.5 × 11.5 Å in the plane. It repeats 12 Å of GaN and 11 Å of amorphous Si₃N₄, with no vacuum. In the plane the GaN has r²SCAN's lattice constant (a = 3.184 Å). The film is one small network of about 3.0 g/cm³, which stands in for the glass. 10% of its atoms are H, which its band edges and permittivity leave out. Interface 1 has 13 Ga–N bonds to the film. Interface 2 has seven N–Si bonds to the film, with three threefold N atoms left unbonded to it. Both faces' bonding was chosen by counting electrons, to fill every bond and to offset the crystal's polarisation. In r²SCAN the highest filled level, which lies mostly on N in the film, is 0.4 eV over the channel's valence edge. The cell has one twofold N atom, five fourfold N atoms and one fivefold Si atom. The cell is one of 48 networks that were annealed by switching bonds under a model of springs, with 21 H atoms on chosen sorts of site. The learned potential PET-MAD relaxed the lowest, and r²SCAN chose among eight for a low energy, a clean gap, a small field in the channel and a usual density. The cell was aged until 47 anneals and pushes with PET-MAD proposed nothing that r²SCAN put 0.01 eV lower. r²SCAN then relaxed its atoms and its period. A real interface has many local structures, and this is only one.", "method": "Plane-wave PAW DFT in our DFT code, with waves that fade out about a cutoff of 510 eV and end at 561, the one k-point (¼, ¼, ¼) and 0.01 eV of Gaussian smearing. The meta-GGA r²SCAN and the screened hybrid HSE06 each relaxed all the atoms, at a fixed lattice. The learned potential PET-MAD, which knows no charge, relaxed 12 starts of the bare defect and 40 with the passivant, and proposed their forms. Rough neutral single points, and then the relaxed states' orbitals, suggested which charges could be stable with the Fermi level between about 0.0 and 4.8 eV on HSE06's scale below. No charge past ±4 was tried, nor past ±2 in a cell that differs from the clean one only by an O atom or an added H. r²SCAN relaxed the likeliest forms, and any that were built by rule, with the charge +1, 0 or −1 when bare and +2, +1 or 0 with the passivant. In each charge that the passivated one held, it also relaxed any new form among the lowest two that another learned potential found from those forms and 32 or more distortions. For the passivated defect that search had two rounds, whose starts and forms are counted together, repeats included. The second had more and other distortions, and handed up to twice as many forms to r²SCAN. HSE06 relaxed the lowest of them, and further starts. Each charge's lowest state was then solved again with a free spin and a search for lower electronic states. A charge counts only if it stays at the defect, and its periodic images are removed by this study's own solution of Komsa and Pasquarello's model for layered dielectrics. The single points are only of the charges that HSE06 holds. So small a cell can't show a shallow level. A layer's band edges are calculated apart, in the same functional on a k-mesh, and lined up by the potential at its inner atoms. They are the bulk material's, and lack a thin layer's confinement, though a monolayer's are those of the lone sheet. A crystal's have r²SCAN's shift from spin–orbit coupling, which nothing else has, and a glass's lie in the tails of its bands. No energy has vibrations or temperature.", "known_errors": "Against 10 measured activation energies of H₂'s reaction with dangling bonds and of the H's loss, with zero-point terms, HSE06 was 0.35 eV off on average (16% of their size). That missed our marks, but beat predicting no change between like cases. The others' mean misses were: HISS 0.36 eV (17%), r²SCAN 0.39 eV (18%). At the Si and Ge of a channel, its barriers counted from H₂ in the gas were on average 0.33 eV too low (21%), and its energies to free an H atom 0.48 eV too high (18%). Some of the measured barriers count from H₂ dissolved in the oxide, which could move that first error by 0.1 eV (6%) either way. Those are all in Si, SiGe, SiC or SiO₂, and no other material's, passivant's or step's energy was checked. r²SCAN's anharmonic X–H stretches were on average 2.6% from 12 measured ones, some of them on free surfaces. That failed our check, as it did no better between like cases than predicting no change. Against 10 measured levels of dangling bonds at Si and SiC under SiO₂, HSE06 was 0.58 eV off on average (28% of the gap). That failed our check, as it did no better between like cases than predicting no change. On Si its +1/0 levels were on average 0.31 eV too low (28%), and its 0/−1 levels 0.13 eV too high (12%). On SiC those of a C adatom over a second-layer C, which may not be the measured centre, were 2.01 eV too high (62%). On the hollow site, which was tried afterwards, its +1/0 level was 0.43 eV too low (13%), and its 0/−1 level 0.92 eV too high (28%). Against 46 measured levels of main-group defects in bulk crystals, placed in the middle of such stacks' channels, HSE06 gave a value for 43, and was 0.13 eV off on average (7% of the gap). That missed our marks, but beat predicting no change between like cases. Against 24 measured levels of transition metals placed likewise, HSE06 was 0.18 eV off on average (13% of the gap). That passed our check. Against 9 measured levels in insulators, which are less surely assigned, HSE06 gave a value for 7, and was 0.54 eV off on average (8% of the insulator's calculated gap), mostly too low. That missed our marks, but beat predicting no change between like cases. Against 36 measured valence offsets at insulators, HSE06 was 0.73 eV off on average (36% of their size), mostly too low. That missed our marks, but beat predicting no change between like cases. HSE06's isotropic hyperfine couplings were a median of 22% from 9 measured ones. That missed our marks, but beat predicting no change between like cases. This stack's HSE06 barrier for holes from amorphous Si₃N₄ into GaN, at its (0001) face, is 0.10 eV (23%) over the median of 4 laboratories' measurements, which span 1.6 eV. This stack's HSE06 barrier for holes from GaN into amorphous Si₃N₄, at its (000-1) face, is 0.51 eV (11% of the latter layer's calculated gap) under the median of 2 laboratories' measurements. At the nitride's K centre (a dangling bond on Si with three N behind it), HSE06 had the neutral's spin on that Si, as measured, at 6 of 6 sites, and the measured negative U at 2 of 6 sites (with no value at 1). The mean of its two levels was 1.22 eV too low (27% of the gap). This is no independent check. A 4×4 k-mesh moved r²SCAN's formation energies of seven defects by up to 0.03 eV (about 1%) in a stack on Si that is 12 Å wide, and a Si vacancy's by 0.18 eV (about 5%) in one of 11 Å. The search for forms had one round unless the method says two, and it can miss a lower one, above all in a glass. After one round, a harder search put some charge over 0.1 eV lower in r²SCAN in 18 of 70 random defects, by 0.55 eV on average (19% of those formation energies) and up to 1.3. After two, a third round did so in 8 of 50 others, by 0.47 eV on average (23% of those formation energies) and up to 1.0. A state with fewer than two unpaired electrons had our DFT code's light search for lower electronic states, and its standard one lowered none of 180 such states. In 139 defects, VASP's r²SCAN levels on the same structures differed by 0.02 eV on average (0.8% of the first layer's HSE06 gap). In 73 cases drawn at random, a wider search from another seed found a passivated form over 0.1 eV lower in r²SCAN for 21, by up to 3.44 eV (74% of its binding energy). In 69 cases, VASP's r²SCAN binding energy on the same structures differed by 0.03 eV on average (0.5%).", "notes": ["The stack was built round an H atom at this site, so a larger passivant may have less room than one that was there as the insulator grew.", "In each charge the search preferred forms in which the passivant stays as a cap on that atom. One with other bonds can be lower.", "The lone interstitial: In HSE06's charge +1 it brings the new bonds N5–Ga50, Ga50–F293 and N65–F293. In HSE06's charge −1 it brings the new bonds Ga50–F293, Ga51–F293 and Ga56–F293.", "In HSE06 the valence band of amorphous Si₃N₄ reaches into the gap of GaN, to 0.53 eV, so a level or a Fermi level under that lies in that band.", "With the passivant: Other charges were tried only in r²SCAN, which gave none that HSE06 took up. This cell can't show a shallow level.", "With the passivant: The defect may have further levels in its own layer's wider gap, since a charge whose orbital lies in the bands of GaN can't be kept on it here."], "conventions": "Edges, levels and orbitals count from each functional's own valence edge of GaN, where that layer comes nearest to the bare defect, though a lone interstitial inside that layer counts from the edge at its own place. A built-in field makes that edge vary with depth, which moves any energy that changes the charge. A binding energy is what it takes to remove the passivant, and a reaction energy is negative where passivation gives energy off. An energy at an edge or at mid-gap has the Fermi level there in GaN, and each defect in its lowest held charge. Atoms keep their numbers in the clean stack, added ones follow those, and z runs across the layers. Each near atom is at its periodic image nearest the defect, so a bond may cross the cell's edge. An IAO charge is an atom's charge in our DFT code's intrinsic atomic orbitals.", "band_edges_eV": {"HSE06": {"GaN": {"valence": 0.0, "conduction": 3.21}, "amorphous Si₃N₄": {"valence": 0.53, "conduction": 4.98}}, "HISS": {"GaN": {"valence": 0.0, "conduction": 4.06}, "amorphous Si₃N₄": {"valence": 0.43, "conduction": 5.71}}, "TASK": {"GaN": {"valence": 0.0, "conduction": 3.11}, "amorphous Si₃N₄": {"valence": 0.61, "conduction": 5.12}}, "r²SCAN": {"GaN": {"valence": 0.0, "conduction": 2.36}, "amorphous Si₃N₄": {"valence": 0.59, "conduction": 4.15}}, "G₀W₀ from HSE06, in the bulk crystal, on HSE06's scale, with no like correction to the defect's levels": {"known_error": "G₀W₀'s edges aren't shown to be better than the hybrids'. It has no vertex terms or vibrations, its gap of Si is 1.41 eV, or 26% over the 1.12 measured at room temperature, and a start from r²SCAN made seven crystals' gaps 6 to 15% narrower.", "GaN": {"valence": -0.8, "conduction": 3.11}}}, "binding_energy_eV": {"against a free F atom": {"with both in charge 0": {"HSE06": 5.6, "HISS": 5.83, "r²SCAN": 5.8}, "at the valence edge": {"HSE06": 3.04, "HISS": 2.82, "r²SCAN": 3.92}, "at mid-gap": {"HSE06": 4.65, "HISS": 4.85, "r²SCAN": 5.1}, "at the conduction edge": {"HSE06": 5.5, "HISS": 5.43, "r²SCAN": 5.8}}, "against interstitial F, as found at one place 4.9 Å into the GaN": {"at the valence edge, where HSE06 gives that the charge +1": {"HSE06": 2.17, "r²SCAN": 3.41}, "at mid-gap, where HSE06 gives that the charge −1": {"HSE06": 4.38, "r²SCAN": 4.32}, "at the conduction edge, where HSE06 gives that the charge −1": {"HSE06": 3.63, "r²SCAN": 3.84}}}, "reaction_energy_at_mid-gap_eV": {"exchanging atoms with F₂ molecules": {"HSE06": -3.87, "HISS": -4.2, "r²SCAN": -4.25}, "from HF, giving off 1/2 H₂": {"HSE06": -0.97, "HISS": -1.16, "r²SCAN": -1.43}}, "effect on the gap of GaN": {"bare, it has a deep level in the gap; with the passivant, it is neutral across the gap": ["HSE06", "HISS", "r²SCAN"]}, "lowest_held_charges_as_the_Fermi_level_rises_through_that_gap": {"bare": {"HSE06": ["+1", "0", "−1"], "HISS": ["+1", "0", "−1"], "TASK": ["+1", "0", "−1"], "r²SCAN": ["+1", "0"]}, "passivated": {"HSE06": ["0"], "HISS": ["0"], "r²SCAN": ["0"]}}, "charge_transition_levels_eV": {"bare": {"+1/0": {"HSE06": 2.56, "HISS": 3.01, "TASK": 2.06, "r²SCAN": 1.88}, "0/−1": {"HSE06": 3.11, "HISS": 3.66, "TASK": 2.82, "r²SCAN": 2.49}}, "passivated": "No deep level was found."}, "agreement_of_the_functionals": {"spread_of_the_binding_energy_at_mid-gap": "0.45 eV, or 10% of HSE06's binding energy", "all_give_the_reaction_with_the_elements_one_sign": true, "all_give_one_effect_on_the_gap": true}, "bare_at_mid-gap_in_HSE06": [{"charge": "+1", "net_spin_moment_mu_B": 0, "atoms": [{"atom": "Ga136", "bonds_angstrom": {"N121": 1.879, "N129": 1.882, "N122": 1.885}, "bond_angles_degrees": [118.2, 118.5, 119.7], "iao_charge": 0.92, "iao_charge_in_the_clean_stack": 0.68}], "largest_move_of_a_host_atom_angstrom": {"within 5 Å": 0.4, "beyond": 0.06}, "localised_orbitals": [{"eV": 3.47, "spin": "both", "filling": 0.0, "share_on_the_near_atoms": 0.51, "largest_shares": {"Ga136": 0.16, "N121": 0.06, "H186": 0.06, "N129": 0.05}}], "included_correction_for_periodic_images_eV": 0.11}], "passivated_in_HSE06": [{"charge": "0", "net_spin_moment_mu_B": 0, "atoms": [{"atom": "F293", "bonds_angstrom": {"Ga136": 1.817}, "iao_charge": -0.55}, {"atom": "Ga136", "bonds_angstrom": {"F293": 1.817, "N121": 1.926, "N129": 1.929, "N122": 1.939}, "bond_angles_degrees": [95.0, 100.3, 112.9, 113.8, 116.0, 116.9], "iao_charge": 0.97, "iao_charge_in_the_clean_stack": 0.68}], "new_bonds_angstrom": {"Ga136–F293": 1.82}, "largest_move_of_a_host_atom_angstrom": {"within 5 Å": 0.18, "beyond": 0.04}, "included_correction_for_periodic_images_eV": 0.0, "near_atoms_angstrom": {"F293": [-0.14, -0.2, 0.88], "Ga136": [0.14, 0.2, -0.88], "N129": [-1.65, -0.26, -1.44], "H186": [0.24, 1.1, 1.95], "N121": [1.51, -1.09, -1.3], "N122": [0.62, 2.03, -1.3], "Ga150": [-2.12, -1.97, -0.66], "N185": [0.35, 1.87, 2.62], "N266": [-2.75, 1.44, 1.01], "N155": [-2.67, -1.51, 1.4], "N291": [1.34, -0.71, 3.02], "H156": [-1.92, -2.0, 1.94], "Si231": [-2.83, 0.2, 2.18], "Ga114": [-1.62, -0.28, -3.37], "N280": [-1.59, 0.33, 3.4], "Ga106": [1.51, -1.07, -3.29], "Si194": [-0.3, -0.7, 3.75], "Ga107": [0.62, 2.02, -3.32], "N91": [0.17, 0.22, -3.94]}}], "higher_forms_with_the_passivant": {"charge 0": {"HSE06": [{"eV_higher": 0.1, "net_spin_moment_mu_B": 0, "new_bonds_angstrom": {"Ga136–F293": 1.82, "H156–N242": 1.03}, "broken_bonds_angstrom": {"N155–H156": 2.05}}], "r²SCAN": [{"eV_higher": 0.08, "net_spin_moment_mu_B": 0, "new_bonds_angstrom": {"Ga136–F293": 1.83, "H156–N242": 1.03}, "broken_bonds_angstrom": {"N155–H156": 2.05}}, {"eV_higher": 0.45, "net_spin_moment_mu_B": 0, "new_bonds_angstrom": {"Ga136–F293": 2.06, "N185–Si194": 2.1, "Si194–F293": 1.74}, "broken_bonds_angstrom": {"Si194–N277": 3.18}}, {"eV_higher": 0.63, "net_spin_moment_mu_B": 0, "new_bonds_angstrom": {"Ga136–F293": 1.85, "H186–N291": 1.02}, "broken_bonds_angstrom": {"N185–H186": 2.18}}]}}, "charges_tried_and_not_held_with_the_passivant": {"r²SCAN": {"+2": "a hole lay in the stack's own filled states, wholly or in part", "+1": "a hole lay in the stack's own filled states, wholly or in part"}}, "run_times": ["r²SCAN relaxation in our DFT code, 18 runs (291 to 293 atoms): 60 to 767 s each on 16 vCPUs (AMD EPYC, AMD EPYC 9755, Intel Xeon).", "search of the defect's forms with the learned potential PET-MAD, 5 runs (291 to 293 atoms): 193 to 408 s each on 16 vCPUs (AMD EPYC, Intel Xeon).", "r²SCAN single point with a search for lower states in our DFT code, 5 runs (291 to 292 atoms): 119 to 784 s each on 16 vCPUs (AMD EPYC, Intel Xeon).", "r²SCAN rough single points on the proposed forms in our DFT code, 10 runs (291 to 293 atoms): 29 to 373 s each on 16 vCPUs (AMD EPYC, Intel Xeon).", "HSE06 relaxation in our DFT code (292 atoms): 520 s on 16 vCPUs (AMD EPYC).", "HSE06 single point with a search for lower states in our DFT code, 4 runs (292 to 293 atoms): 599 to 1,393 s each on 32 vCPUs (AMD EPYC, Intel Xeon).", "HSE06 relaxation in our DFT code, 3 runs (291 atoms): 17 to 29 s each on one H200.", "HSE06 single point with a search for lower states in our DFT code, 3 runs (291 atoms): 39 to 56 s each on one H200.", "HISS single point with a search for lower states in our DFT code, 3 runs (291 atoms): 54 to 72 s each on one H200.", "HISS single point with a search for lower states in our DFT code (292 atoms): 620 s on 32 vCPUs (AMD EPYC).", "TASK single point with a search for lower states in our DFT code, 4 runs (291 to 292 atoms): 135 to 216 s each on 16 vCPUs (AMD EPYC).", "relaxations with a learned potential, and not DFT, 8 runs (292 to 293 atoms): 6 to 15 s each on one shared H100.", "r²SCAN relaxation in our DFT code, 9 runs (292 to 293 atoms): 12 to 28 s each on one H100.", "HSE06 relaxation in our DFT code, 5 runs (292 to 293 atoms): 17 to 28 s each on one H100.", "HSE06 single point with a search for lower states in our DFT code (292 atoms): 41 s on one H100.", "HISS single point with a search for lower states in our DFT code (292 atoms): 70 s on one H100.", "r²SCAN single point with a search for lower states in our DFT code, 3 runs (293 atoms): 15 to 25 s each on one H100."]}